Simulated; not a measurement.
{"formula": "CoPdP", "space_group": "P4/nmm", "property": "electron–phonon coupling and superconductivity", "method": {"name": "Harmonic phonons and their coupling to the electrons by linear response in r²SCAN, without spin–orbit coupling, and then the isotropic Eliashberg equations, with an assumed μ* of 0.13, the conventional value (arXiv:cond-mat/9604124), which we take at the phonons' root mean square energy", "program": "dft", "known_error": "In our tests on 39 superconductors it gave 0.3 to 5.5 times the measured transition temperature, and typically 1.3 times, on 20 its λ was typically 1.5 times the value inferred from experiment, and a few metals that hardly superconduct, or don't, got transitions of up to 12 K."}, "notes": ["The mesh of phonons stands for a supercell 12 Å wide. The electrons' smearing of 0.4 eV, with which the phonons were calculated, can hide a weak charge-density wave. For the sums over the Fermi surface, the phonons and their coupling were interpolated onto a much denser mesh.", "A transition temperature of zero means that none was found down to 0.1 K."], "structure": {"origin_choice": 2, "cell": {"a": 3.584, "c": 5.801}, "sites": [["Co", "2a", 0.75, 0.25, 0], ["Pd", "2c", 0.25, 0.25, 0.3808], ["P", "2c", 0.25, 0.25, 0.7806]], "relaxed_in": "r²SCAN", "starting_structure": "a calculated one from the Materials Project"}, "values": {"electron_phonon_coupling_lambda": 0.13, "lambda_by_the_element_that_moves": {"Co": 0.03, "Pd": 0.07, "P": 0.03}, "three_lowest_branches_share_of_lambda_percent": 32, "most_strongly_coupled_share_of_the_zone_that_gives_half_of_lambda_percent": 25, "superconducting_temperature_K": 0.0, "superconducting_temperature_at_other_mu_star_K": {"0.10": 0, "0.16": 0}, "superconducting_temperature_anisotropic_K": 0.0, "sommerfeld_coefficient_with_phonon_enhancement_mJ_per_K2_per_mol_of_formula_units": 1.8, "states_of_both_spins_at_fermi_level_per_eV_per_atom": 0.22, "plasma_energy_eV": 2.5, "root_mean_square_fermi_speed_1e6_m_per_s": 0.37, "coupling_weighted_logarithmic_mean_phonon_energy_meV": 17, "coupling_weighted_root_mean_square_phonon_energy_meV": 26, "lambda_times_mean_square_phonon_energy_meV2": 86, "phonon_energy_below_which_half_of_lambda_lies_meV": 17, "highest_phonon_energy_meV": 56}, "ground_state": {"method": "r²SCAN", "program": "dft", "energy_above_hull_meV_per_atom": 0, "magnetic_order": "none"}, "notes_on_the_results": {"notes": ["With an eighth of the points on the mesh for the Fermi surface, λ comes out 2% higher. The full mesh's density of states is within 3% of the converged one. The phonons' own mesh wasn't refined. At q = (0, 0, 0.5), q = (0.5, 0, 0), q = (0.5, 0, 0.5) and q = (0.5, 0.5, 0) in the reciprocal axes of the cell that is given, where a distortion would double the primitive cell, the phonons are merely interpolated, so an instability there could be missed."]}, "run_times": {"this_property": ["r²SCAN single point, 2 runs (6 atoms): 4 s (128 k-points) and 11 s (1,210 k-points) on 4 vCPUs (AMD EPYC).", "r²SCAN relaxation (6 atoms, 512 k-points, 3 steps): 7 s on 4 vCPUs (AMD EPYC).", "r²SCAN DFPT electron–phonon coupling with its ground state, Boltzmann resistivity and Eliashberg equations (6 atoms, 486 k-points, 18-point q-mesh, 9,216-point fine k- and q-mesh): 22 min on 60 vCPUs (AMD EPYC).", "Together these used 22 vCPU-hours."]}}